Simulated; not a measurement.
{"formula": "Rb2Li3GaS4", "space_group": "Ibam", "property": "electric field gradients and quadrupole couplings", "method": {"name": "r²SCAN", "program": "dft", "known_error": "In our tests on 74 crystals, 83 quadrupole couplings of various elements lay typically 10% from the measured ones, and within 25% four times in five, though small ones can be far off."}, "notes": ["The gradients are for atoms at rest. Vzz is the tensor's principal value of largest size. A coupling is the size of eQVzz/h, for the isotope's tabulated quadrupole moment Q (Stone, IAEA, INDC(NDS)-0833, 2021). A site's number counts its element's sites in the structure's order.", "The remaining notes are on the crystal's structure and ground state.", "The gap in r²SCAN is typically 20 to 30% too narrow, by our tests."], "caution": "Some of these results are doubtful; see the notes after them.", "structure": {"cell": {"a": 5.751, "b": 11.444, "c": 13.496}, "sites": [["Rb", "8j", 0.2405, 0.1247, 0], ["Li", "4a", 0, 0, 0.25], ["Li", "8g", 0, 0.2431, 0.25], ["Ga", "4b", 0.5, 0, 0.25], ["S", "16k", 0.2308, 0.3816, 0.1539]], "relaxed_in": "r²SCAN", "starting_structure": "a guess, made by putting other elements into another crystal's structure, and relaxing or resizing it with learned potentials"}, "values": {"sites": {"Rb": {"Vzz_1e21_V_per_m2": -0.81, "asymmetry": 0.99, "isotope": "87Rb", "quadrupole_coupling_size_MHz": 2.62, "highest_NQR_line_MHz": 1.51}, "Li1": {"Vzz_1e21_V_per_m2": 0.013, "asymmetry": 0.26, "isotope": "7Li", "quadrupole_coupling_size_MHz": 0.012, "highest_NQR_line_MHz": 0.006}, "Li2": {"Vzz_1e21_V_per_m2": 0.044, "asymmetry": 0.63, "isotope": "7Li", "quadrupole_coupling_size_MHz": 0.043, "highest_NQR_line_MHz": 0.023}, "Ga": {"Vzz_1e21_V_per_m2": 1.09, "asymmetry": 0.25, "Vzz_axis": "along c", "isotope": "69Ga", "quadrupole_coupling_size_MHz": 4.51, "highest_NQR_line_MHz": 2.28}, "S": {"Vzz_1e21_V_per_m2": 9.2, "asymmetry": 0.08, "isotope": "33S", "quadrupole_coupling_size_MHz": 15.4, "highest_NQR_line_MHz": 7.73}}}, "ground_state": {"method": "r²SCAN", "program": "dft", "energy_above_hull_meV_per_atom": 0, "magnetic_order": "none"}, "notes_on_the_results": {"notes": ["By Löwdin's projections, Ga's p orbital along the axis of Vzz holds 0.61 electrons, and the two across it 0.63 each on average. These counts move charge from anions to cations, so they compare only between sites with like neighbours, and to about 0.03 electron. In our tests an imbalance of under 0.2 electron followed the gradient poorly.", "Where the asymmetry is near 1, Vzz's sign and axis say little."]}, "run_times": {"this_property": ["r²SCAN single point with electric field gradients (20 atoms, 135 k-points): 8 s on 16 vCPUs (Intel Xeon).", "r²SCAN single point (20 atoms, 135 k-points): 11 s on 16 vCPUs (Intel Xeon).", "Together these used 5.1 vCPU-minutes."]}}